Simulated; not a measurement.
{"formula": "CaAu2AlSi", "space_group": "I-4m2", "property": "plasma frequency and Fermi velocity", "method": {"name": "r²SCAN", "program": "The DFT code and BoltzTraP2 26.3.1", "known_error": "In our tests on 28 metals, its plasma frequencies missed the measured ones by 13% in the median and were mostly too high, most of all in the magnets Fe and FeSn, at 1.7 and 2.6 times the measured."}, "notes": ["BoltzTraP2 interpolated the bands from 187 irreducible k-points. The sums over the Fermi surface are at 300 K, without spin–orbit coupling. The plasma frequency is Drude's, unscreened. All electrons are taken to have one mean free path λ, which isn't calculated. Correlations that make electrons heavier are left out."], "values": {"plasma_frequency_eV": 5.85, "rms_fermi_velocity_1e5_m_per_s": 8.36, "resistivity_times_mean_free_path_1e-16_ohm_m2": 12.5, "lowest_plasma_frequency_eV": 5.27, "highest_plasma_frequency_eV": 6.11, "resistivity_times_mean_free_path_along_best_axis_1e-16_ohm_m2": 11.3, "resistivity_times_mean_free_path_along_worst_axis_1e-16_ohm_m2": 15.9}, "structure": {"cell": {"a": 4.175, "c": 11.274}, "sites": [["Ca", "2a", 0, 0, 0], ["Au", "4e", 0, 0, 0.377], ["Al", "2c", 0, 0.5, 0.25], ["Si", "2d", 0, 0.5, 0.75]], "relaxed_in": "r²SCAN", "starting_structure": "a calculated one from the Open Quantum Materials Database"}, "ground_state": {"method": "r²SCAN", "program": "dft", "energy_above_hull_meV_per_atom": 69, "magnetic_order": "none"}, "notes_on_the_results": {"notes": ["The plasma frequency is 6.11 eV in the ab plane and 5.27 along c, with a root mean square of 5.85. On their own k-mesh, these sums have 0.37 states per eV and atom at the Fermi level.", "The resistivity times λ is 11.3 × 10⁻¹⁶ Ω m² in the ab plane and 15.9 along c, with a harmonic mean of 12.5."]}, "run_times": {"this_property": ["r²SCAN single point with band energies, 3 runs (5 atoms, 512 k-points): from 15 s (bands at 87 k-points) to 29 s (bands at 320 k-points) on 4 vCPUs (Intel Xeon), summing to 65 s.", "BoltzTraP2, band interpolation and Boltzmann transport, 2 runs (5 atoms, 4 bands): 9 s (187 irreducible k-points) and 11 s (87 irreducible k-points) on 4 vCPUs (Intel Xeon).", "Together these used 5.7 vCPU-minutes."]}}